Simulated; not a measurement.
{"formula": "Ti2AuN", "space_group": "P6_3/mmc", "property": "orbital make-up of the electronic states", "method": {"name": "r²SCAN, with Löwdin's projections of the states", "program": "our DFT code", "known_error": "In our tests on 61 crystals, our DFT code and VASP agreed within 0.05 eV on a centre and 1 point on a share nine times in ten, but another choice of orbitals often changes a share by 10 to 60% of itself, and typically moves a centre by 0.1 eV, or by 0.3 for an early metal's d and 0.7 for a metal's p."}, "notes": ["Our DFT code projects the states on free atoms' orbitals, made orthogonal by Löwdin's method, and our own script averages over energy, so counts and shares are approximate.", "A shell's centre is the mean energy of the middle 80% of its filled states, over all its element's atoms, and its marks are the means around their 10% and 90% points. Its count includes its share of the bonds, so a formally empty shell has one too.", "What a shell has below the lowest energy that is counted, as in the 2s bands of N, O and F, is left out, so its count can be short.", "Energies are from the Fermi level, and states are counted down to −12 eV. A shell may have gaps between its marks, so its centre is a mean and needn't be a level. Weight in a distant band can pull a mark far out, and the centre too.", "Densities of states are of both spins, and are converged to about 5%, except beside narrow peaks and in dips. Those at the Fermi level are averaged over about 0.1 eV, so beside a steep edge they take in its tail.", "The rest of the states lies in shells that aren't named, such as most elements' outer s, or in no orbital, as between the atoms. Most metals' empty p shells aren't projected on, so their neighbours' counts and shares take in part of that weight.", "These states are calculated without spin–orbit coupling, which would split Au 5d."], "caution": "The crystal's structure or ground state is in some doubt; see the notes after the results.", "values": {"filled_shells": {"Ti 3d": {"electrons_per_atom": 2.7, "centre_eV": -2.6, "lower_mark_eV": -6.2, "upper_mark_eV": -0.4}, "Au 5d": {"electrons_per_atom": 9.6, "centre_eV": -4.9, "lower_mark_eV": -6.2, "upper_mark_eV": -3.3}, "N 2p": {"electrons_per_atom": 4.1, "centre_eV": -5.66, "lower_mark_eV": -6.9, "upper_mark_eV": -4.7}}, "states_at_the_fermi_level_per_eV_per_atom": 0.37, "mean_states_per_eV_per_atom_in_ranges_from_the_fermi_level": {"−1.5 to 0 eV": 0.64, "−0.3 to 0 eV": 0.28, "0 to 0.3 eV": 0.6, "0 to 1.5 eV": 0.65}, "shares_at_the_fermi_level_percent": {"Ti 3d": 76, "Au 5d": 9, "N 2p": 3, "the rest": 13}, "states_at_the_fermi_level_per_eV_per_atom_of_its_element": {"Ti 3d": 0.55, "Au 5d": 0.13, "N 2p": 0.038}}, "structure": {"cell": {"a": 3.024, "c": 13.473}, "sites": [["Ti", "4f", "1/3", "2/3", 0.5837], ["Au", "2c", "1/3", "2/3", 0.25], ["N", "2a", 0, 0, 0]], "relaxed_in": "r²SCAN", "starting_structure": "a calculated one, made by putting other elements into a structure from the Materials Project or the Crystallography Open Database and relaxing it with the learned potential PET-OMat"}, "ground_state": {"method": "r²SCAN", "program": "our DFT code", "energy_above_hull_meV_per_atom": 38, "magnetic_order": "none"}, "notes_on_the_results": {"notes": ["Within 1.5 eV of the Fermi level the density of states, per eV and atom and averaged over about 0.1 eV, is highest (1.41) at the upper end of that range. Within 1.5 eV of the Fermi level it is lowest (0.23) at −0.10 eV.", "The remaining notes are on the crystal's structure and ground state.", "The crystal lies 38 meV per atom above another structure of this formula, one from Alexandria in space group Cmcm."]}, "run_times": {"this_property": ["Our DFT code, r²SCAN single point with density of states (8 atoms, 507 k-points, 3,125-point k-mesh for the density of states): 48 s on 4 vCPUs (Intel Xeon)."]}}